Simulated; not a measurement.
{"formula": "Ag3Zn2In2", "space_group": "P-1", "property": "relaxed structure and formation energy", "method": {"name": "r²SCAN", "program": "dft", "known_error": "On alloys and other crystals with few anions or none in our tests, it missed measured formation enthalpies by 0.05 eV per atom and volumes by 1.5% on average. Its competing phases and elements may have used any of our builds. Put on one zero, their energies agreed within 0.13 meV per atom in nine of ten, but about one magnetic run in fifty ended in another state."}, "notes": ["DFT took every step of the relaxation. No distortion of lower symmetry was looked for, except any that an order of spins or orbitals brings, so the crystal may be unstable against one.", "The hull is built from a list of measured and predicted phases of these elements, in the same method. Most of those were relaxed by a learned potential and then loosely by DFT, which in a few left the potential's cell as it was.", "In our tests the cohesive energies of 22 transition metals missed by 0.4 eV per atom on average, and a compound carries its elements' errors in proportion.", "The states at the Fermi level are averaged over about 0.1 eV.", "A label such as Ag1 counts that element's sites, in the structure's order.", "The formation energy is relative to fcc Ag, hcp Zn and tetragonal In.", "Our list of phases has no other structure of this formula, so none was compared."], "caution": "Some of these results are doubtful; see the notes after them.", "structure": {"cell": {"a": 4.745, "b": 4.966, "c": 6.03, "alpha": 89.63, "beta": 102.18, "gamma": 108.57}, "sites": [["Ag", "1a", 0, 0, 0], ["Ag", "2i", 0.2465, 0.5698, 0.2088], ["Zn", "2i", 0.1474, 0.2514, 0.5933], ["In", "2i", 0.3941, 0.8194, 0.7443]], "relaxed_in": "r²SCAN", "before_relaxation": {"source": "a calculated one from the Alexandria database", "space_group": "P-1", "cell": {"a": 4.869, "b": 5.055, "c": 5.863, "alpha": 91.66, "beta": 100.82, "gamma": 106.29}, "sites": [["Ag", "1a", 0, 0, 0], ["Ag", "2i", 0.2492, 0.5718, 0.2029], ["Zn", "2i", 0.1517, 0.2521, 0.5917], ["In", "2i", 0.4027, 0.8212, 0.7369]]}}, "values": {"formation_energy_eV_per_atom": 0.035, "energy_above_hull_meV_per_atom": 92, "cohesive_energy_eV_per_atom": 2.3, "band_gap_eV": 0.0, "states_at_fermi_level_per_eV_per_atom": 0.24, "unenhanced_sommerfeld_coefficient_mJ_per_K2_per_mol_of_atoms": 0.58, "density_g_per_cm3": 8.64, "volume_Å3_per_atom": 18.77, "magnetic_order": "none", "dimensions_of_bonding": 3, "is_polar": false, "nearest_neighbours_Å": {"Zn–Zn": 2.57, "Ag–Zn": 2.72, "Zn–In": 2.76, "Ag–In": 2.82}, "neighbours": {"Ag1": "4 In (2 at 2.82 and 2 at 3.00 Å), 2 Zn at 2.86 Å and 4 Ag (2 at 2.88 and 2 at 2.91 Å)", "Ag2": "3 Zn (1 at 2.72, 1 at 2.78 and 1 at 2.83 Å), 3 Ag (1 at 2.88, 1 at 2.91 and 1 at 2.97 Å) and 5 In at 2.93 to 3.32 Å", "Zn": "1 Zn at 2.57 Å, 4 Ag at 2.72 to 2.86 Å and 4 In (3 at 2.76 to 2.85 and 1 at 3.37 Å) [1 more Zn at 3.29 Å]", "In": "4 Zn (3 at 2.76 to 2.85 and 1 at 3.37 Å), 7 Ag at 2.82 to 3.32 Å and 1 In at 3.37 Å"}, "lowest_mixture_of_other_formulas": [{"formula": "Ag6Zn7", "space_group": "R-3m", "share_of_atoms": 0.531, "formation_energy_eV_per_atom": -0.052, "structure_is_from": "Alexandria"}, {"formula": "AgIn2", "space_group": "Fm-3m", "share_of_atoms": 0.404, "formation_energy_eV_per_atom": -0.066, "structure_is_by_analogy": true}, {"formula": "Ag3In", "space_group": "Pmmn", "share_of_atoms": 0.065, "formation_energy_eV_per_atom": -0.054, "structure_is_by_analogy": true}], "energy_above_that_mixture_meV_per_atom": 92, "lower_form_from_a_second_start": {"space_group": "P-1", "cell": {"a": 5.673, "b": 4.963, "c": 4.797, "alpha": 98.62, "beta": 89.07, "gamma": 88.25}, "sites": [["Ag", "1a", 0, 0, 0], ["Ag", "2i", 0.2457, 0.5001, 0.0927], ["Zn", "2i", 0.1031, 0.2577, 0.5463], ["In", "2i", 0.4026, 0.7965, 0.6602]]}}, "notes_on_the_results": {"notes": ["Started from a learned potential's guess instead, DFT relaxes the crystal into another form, with space group P-1 and 19.07 Å³ per atom, which is 11 meV per atom lower, and which the energy above the hull doesn't count.", "Neighbours in that form: Ag1 has 4 Zn (2 at 2.75 and 2 at 2.82 Å), 2 In at 2.85 Å and 4 Ag (2 at 2.86 and 2 at 2.90 Å). Ag2 has 3 Zn (1 at 2.73, 1 at 2.76 and 1 at 2.86 Å), 3 In (1 at 2.82, 1 at 2.86 and 1 at 3.05 Å) and 4 Ag at 2.86 to 3.01 Å. Zn has 5 Ag at 2.73 to 2.86 Å, 2 Zn at 2.74 and 2.82 Å and 4 In at 2.93 to 3.19 Å. In has 4 Ag at 2.82 to 3.05 Å, 4 Zn at 2.93 to 3.19 Å and 2 In at 2.95 and 3.26 Å.", "The other values and the later notes are of the crystal, and not of that form.", "The AgIn₂ in the mixture lies 19 meV per atom below a measured form, which is in space group I4/mcm (COD 1509415).", "No lower state came from starting with parallel spins."]}, "run_times": {"relaxation_and_ground_state": ["The learned potential PET-MAD, first guess at the structure, which DFT may not use (7 atoms): 16 s on 4 vCPUs (AMD EPYC).", "r²SCAN single point, 4 runs (7 atoms): from 18 s (75 k-points, spin-polarised) to 31 s (240 k-points, light settings) on 4 vCPUs (Intel Xeon), summing to 1.7 min.", "r²SCAN single point, 6 runs (7 atoms): from 8 s (240 k-points, spin-polarised, light settings) to 14 s (756 k-points) on 16 vCPUs, summing to 67 s.", "r²SCAN relaxation, 6 runs (7 atoms): from 10 s (280 k-points, 6 steps) to 56 s (320 k-points, 18 steps) on 16 vCPUs, summing to 2.9 min.", "r²SCAN single point with band energies (7 atoms, 350 k-points, bands at 868 k-points): 16 s on 16 vCPUs (AMD EPYC).", "Together these used 77 vCPU-minutes."]}}